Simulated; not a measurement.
{"formula": "C6H21Cl3N2", "space_group": "P2_1", "property": "refractive index and optical absorption", "method": {"name": "r²SCAN+rVV10 by independent particles, moved to HSE06's gap, without excitons, local fields, phonons or spin–orbit coupling", "program": "dft", "known_error": "In our tests on three crystals of molecules or rare-gas atoms the refractive index was 6 to 9% too high, partly because their relaxed cells are denser than the measured ones."}, "notes": ["The onsets rest on HSE06's gap, which is too narrow in such crystals, and leave out excitons, which lower a real edge and so take back much of that error, or reverse it. In our two tests, that gap lay 0.3 and 0.4 eV above the measured edge of absorption.", "The remaining notes are on the crystal's structure and ground state.", "In a crystal of molecules, the gap in r²SCAN+rVV10 was typically 35 to 45% narrower than by G₀W₀ in our tests."], "values": {"refractive_index_at_long_wavelengths": 1.58, "electronic_permittivity": 2.51, "refractive_index_at_589_nm": 1.6, "refractive_index_at_589_nm_by_polarisation": {"at 44° from c": 1.57, "at 45° from a": 1.59, "along b": 1.63}, "birefringence_at_long_wavelengths": 0.058, "birefringence_at_589_nm": 0.062, "abbe_number": 57, "onset_of_direct_absorption_at_1_per_μm_eV": 7.12, "onset_above_band_gap_eV": 0.12, "onset_of_direct_absorption_at_10_per_μm_eV": 7.48, "direct_absorption_at_589_nm_per_μm": 0, "efficiency_of_an_ideal_solar_cell_0.5_μm_thick_by_direct_absorption_percent": 0.0}, "structure": {"cell": {"a": 5.319, "b": 10.13, "c": 11.111, "beta": 91.29}, "sites": [["C", "2a", 0.1127, 0, 0.4559], ["C", "2a", 0.1081, 0.6603, 0.8393], ["C", "2a", 0.155, 0.1358, 0.6377], ["C", "2a", 0.1716, 0.8931, 0.8951], ["C", "2a", 0.1954, 0.2723, 0.0325], ["C", "2a", 0.2231, 0.6523, 0.4922], ["H", "2a", 0.0215, 0.4426, 0.598], ["H", "2a", 0.0365, 0.0887, 0.186], ["H", "2a", 0.0505, 0.1744, 0.7131], ["H", "2a", 0.0723, 0.9868, 0.9007], ["H", "2a", 0.0915, 0.2402, 0.9521], ["H", "2a", 0.1219, 0.3147, 0.2085], ["H", "2a", 0.1139, 0.4894, 0.3969], ["H", "2a", 0.1355, 0.7259, 0.549], ["H", "2a", 0.1953, 0.0775, 0.4017], ["H", "2a", 0.2128, 0.6268, 0.9189], ["H", "2a", 0.2357, 0.6765, 0.7655], ["H", "2a", 0.2602, 0.9371, 0.4939], ["H", "2a", 0.2393, 0.2156, 0.5867], ["H", "2a", 0.2849, 0.3671, 0.0167], ["H", "2a", 0.2655, 0.8703, 0.9808], ["H", "2a", 0.3002, 0.0678, 0.6697], ["H", "2a", 0.3079, 0.8961, 0.8235], ["H", "2a", 0.3158, 0.6993, 0.4171], ["H", "2a", 0.335, 0.1985, 0.0585], ["H", "2a", 0.3564, 0.5935, 0.545], ["H", "2a", 0.4239, 0.7805, 0.1913], ["N", "2a", 0.0157, 0.2876, 0.1318], ["N", "2a", 0.0225, 0.564, 0.444], ["Cl", "2a", 0.3443, 0.3298, 0.3597], ["Cl", "2a", 0.35, 0.6297, 0.1482], ["Cl", "2a", 0.4896, 0.916, 0.2304]], "relaxed_in": "r²SCAN+rVV10", "starting_structure": "a measured one from the Crystallography Open Database"}, "ground_state": {"method": "r²SCAN+rVV10", "program": "dft", "energy_above_hull_meV_per_atom": 89, "magnetic_order": "none"}, "notes_on_the_results": {"notes": ["Every transition is moved up by 0.91 eV, which makes the least direct gap 7.05 eV, as in HSE06. The band gap in HSE06 is 7.00 eV, and without phonons nothing is absorbed between the two.", "The transition across r²SCAN+rVV10's least direct gap, at Γ, is weak: its Kane energy 2|p|²/m is 0.26 eV, as a mean over polarisations. The first transition at that point whose mean Kane energy is 1 eV or more lies 0.43 eV higher.", "Some polarisation reaches 1 per μm at 7.09 eV, and at 7.39 eV all of them do, a spread of 0.30 eV. The first polarisation lies along b and the last at 32° from a, 90° apart.", "Up to 14 eV, the mean ε₂, smoothed by 0.1 eV, has a peak of 2.6 at 8.8 eV.", "The remaining notes are on the crystal's structure and ground state.", "Its volume ends 5% smaller than in the measured structure from which it began. The calculation leaves out thermal and zero-point expansion."]}, "run_times": {"this_property": ["HSE06 single point with band energies (64 atoms, 8 k-points, bands at 4 k-points): 29 s on 16 vCPUs (AMD EPYC).", "r²SCAN+rVV10 single point with independent-particle optics (64 atoms, 36 k-points, 18-point k-mesh for the optics, 234 bands, k·p interpolation between the k-points): 32 s on 16 vCPUs (AMD EPYC).", "r²SCAN+rVV10 single point with independent-particle optics (64 atoms, 36 k-points, 1 k-point for the optics, 109 empty bands): 37 s on 16 vCPUs (AMD EPYC).", "Together these used 26 vCPU-minutes."]}}